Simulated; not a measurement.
{"material": "amorphous SiO₂/largely crystalline HfO₂ with an oxide layer of 75% Sr and 25% Y", "family": "dipole layers between amorphous silica and largely crystalline hafnia", "design": {"dopant": "Y", "codopant": "Sr", "share": 75}, "added_cations_1e14_per_cm2": {"Sr": 5.44, "Y": 1.81}, "method": "Learned potentials made this structure. NEP89 quenched the two films, and PET-MAD relaxed them, and then, with every mass set to 25 u, melted the middle of the stack at 5000 K, held it at 3200 K for 4.5 ps, cooled it to 1400 K in 9 ps and then to 100 K, and relaxed it. r²SCAN at 500 eV (PAW, Γ point, dipole correction) then relaxed it for up to 12 steps, towards 0.12 eV/Å. Atoms tagged 0 stayed where the potentials put them, and those tagged 2 moved as one body. The undoped stacks' and crystalline oxides' values were calculated beforehand in the DFT code, with the same PAW files. A threshold shift is the vacuum step of a blank, which is the same stack with a layer of HfO₂, less this stack's.", "check_against_measurements": "This method missed its check: for six elements, differences between mean shifts were 0.32 V off, where 0.25 was allowed and predicting no change gives 0.44. That supports a large change's direction, and not its size. The other quantities are unchecked. Measured with Sr alone, in other stacks: the most negative of five caps of unknown dose (Kirsch et al., Applied Physics Letters, 2008), whose shifts were 0.25 to 0.6 V in size (Sivasubramani et al., VLSI Symposium 2007). Measured with Y alone, in other stacks: −0.14 V for 0.1 nm of its oxide, and −0.22 V for 0.7 nm (Zheng et al., IEEE Transactions on Electron Devices, 2022).", "limits": "There is no silicon channel, gate metal or fixed charge, and the layer was put at the interface by hand. The potentials have no explicit long-range electrostatics. PET-MAD's energies favour large dipoles more than r²SCAN's do, so it probably exaggerates differences between layers. The slab's free faces can set its gap. The melt's height is fixed by an assumed volume for each oxide, which the added thickness mostly repeats.", "note": "This is one small glass. Its step scatters from glass to glass by 0.6 to 1.2 V, depending on the layer, so only the mean of many is a prediction. A state's shares are as the DFT code divides it among the atoms, and another division would give other shares.", "zero_of_the_shifts": "The blank only adds HfO₂ to HfO₂, which should shift nothing, yet its vacuum step lies 0.26 ± 0.05 V from that of the stack with no layer, for an unknown cause. So the zero of these shifts is unsure by about that much, and those from the blank were mostly more negative than the measured ones.", "threshold_shift_of_all_cells_V": {"mean": -1.021, "standard_error": 0.069, "cells": 126, "mean_from_the_stack_with_no_layer": -0.76}, "r2SCAN": {"vacuum_step_hafnia_less_silica_eV": -0.953, "slab_gap_eV": 4.025, "highest_filled_state_shares": {"Si": 0.04, "O": 0.95, "Hf": 0.0, "Sr": 0.01, "Y": 0.0}, "lowest_empty_state_shares": {"Si": 0.07, "O": 0.6, "Hf": 0.15, "Sr": 0.12, "Y": 0.05}, "threshold_shift_V": -0.52, "largest_force_left_eV_per_angstrom": 0.116, "dopants": {"Sr": {"effective_coordination_number": 4.86, "oxygen_bond_angstrom": 2.556, "share_of_its_oxygens_on_Si": 0.59, "share_of_its_oxygens_on_Hf": 0.56}, "Y": {"effective_coordination_number": 6.05, "oxygen_bond_angstrom": 2.282, "share_of_its_oxygens_on_Si": 0.08, "share_of_its_oxygens_on_Hf": 1.0}}, "Si_O_Si_bridges": 42, "oxygens_on_one_Si": 12, "O_O_bonds": 0}, "structure_from_the_learned_potentials": {"cell_angstrom": [10.5, 10.5, 29.0], "elements": "Si Si O O O O O Si O O Si O O O Si O O O Si O O Si Si O O O O Si O O O O Si O Si O Si O Si O O O O O Si O Si Si Si O O Si Si O O O O O O Si O O O O O Si O Si Si O Si O O O O Hf O Hf Hf Hf O O O O O O Hf Hf Hf O O O Hf Hf Hf O O O O O Hf O O O O Hf Hf O O Hf O Hf O O O Hf Hf O O O Hf Hf O O Hf O Hf Hf O Hf O Hf O O O O O O O O O O O O O Sr Sr Y Sr O O O O Y Sr Sr O O O Sr O", "tags": "00011101010000001100100100011011000111101101111110000000010110110001011022212212211211211212211211212222111122221212121212111122212211111111222211111111111111111", "positions_angstrom": [[7.484, 8.54, 6.111], [7.099, 0.85, 6.1], [1.597, 6.34, 5.769], [5.454, 7.683, 14.372], [5.017, 3.585, 11.339], [10.124, 8.414, 10.744], [4.735, 9.194, 8.778], [4.342, 0.515, 12.332], [6.748, 2.186, 5.233], [8.493, 0.067, 11.316], [2.865, 2.581, 6.236], [6.34, 3.605, 7.344], [8.898, 7.745, 6.158], [1.711, 3.65, 5.799], [1.023, 4.974, 6.41], [5.766, 0.5, 6.999], [9.456, 9.372, 19.421], [7.328, 4.639, 12.283], [5.43, 6.338, 5.875], [4.28, 2.982, 5.596], [7.454, 2.489, 10.79], [6.027, 9.98, 8.25], [9.657, 0.68, 7.93], [1.181, 2.391, 12.397], [5.428, 6.012, 7.49], [2.886, 7.628, 7.726], [1.308, 4.886, 8.012], [3.909, 4.84, 11.179], [1.971, 8.39, 9.743], [9.919, 5.189, 6.219], [6.666, 0.31, 9.45], [7.542, 0.797, 18.352], [6.574, 5.019, 8.127], [10.076, 2.051, 8.724], [5.82, 3.424, 5.803], [1.683, 2.815, 9.977], [7.142, 0.882, 10.86], [2.702, 4.536, 12.24], [4.091, 8.629, 14.236], [6.456, 7.503, 5.445], [5.701, 1.492, 15.852], [0.593, 6.098, 10.572], [7.07, 8.876, 7.659], [3.186, 0.881, 11.2], [6.587, 3.876, 11.102], [6.769, 4.776, 9.711], [1.624, 3.774, 13.19], [5.578, 10.454, 16.347], [9.819, 10.004, 10.502], [3.097, 2.569, 7.836], [2.08, 8.963, 5.64], [1.762, 10.338, 6.47], [2.645, 7.499, 6.121], [8.332, 1.097, 7.12], [2.472, 10.2, 7.914], [7.482, 9.965, 5.299], [10.321, 6.966, 8.169], [4.314, 9.464, 12.805], [4.007, 6.961, 5.432], [0.564, 7.417, 9.678], [5.908, 0.695, 11.871], [2.395, 1.121, 5.715], [9.435, 9.95, 8.944], [3.417, 4.661, 9.606], [0.201, 0.15, 6.799], [9.241, 6.435, 7.048], [7.943, 5.784, 7.739], [1.707, 1.586, 11.085], [3.154, 8.936, 8.648], [0.617, 0.402, 10.868], [2.384, 3.732, 8.807], [5.884, 4.93, 5.147], [5.616, 4.142, 21.836], [5.619, 7.642, 21.83], [8.144, 0.648, 22.031], [0.229, 7.818, 19.755], [8.141, 7.646, 22.028], [4.36, 0.642, 23.414], [5.94, 0.7, 19.585], [9.61, 4.144, 23.426], [2.89, 7.639, 22.021], [1.469, 9.505, 20.184], [1.515, 5.907, 20.241], [0.369, 0.655, 21.832], [4.131, 4.267, 18.042], [8.458, 7.628, 13.751], [4.361, 4.14, 23.419], [8.17, 2.738, 18.137], [2.865, 2.712, 18.554], [5.65, 2.394, 23.794], [6.905, 2.525, 20.155], [0.365, 4.142, 21.843], [9.61, 7.645, 23.415], [5.211, 5.431, 16.634], [0.074, 4.399, 19.673], [3.21, 2.388, 23.848], [9.53, 6.163, 19.795], [9.403, 4.414, 17.957], [0.401, 9.397, 23.777], [5.034, 10.429, 17.896], [1.778, 9.393, 22.31], [0.368, 7.641, 21.832], [2.894, 0.645, 22.023], [3.211, 9.39, 23.835], [8.744, 7.811, 16.85], [0.198, 0.606, 19.701], [5.522, 4.171, 19.725], [6.675, 4.182, 17.984], [8.46, 5.9, 23.847], [9.613, 0.646, 23.417], [5.62, 0.652, 21.834], [1.774, 2.392, 22.322], [1.542, 4.277, 18.228], [5.649, 9.393, 23.781], [2.868, 1.733, 16.875], [7.026, 5.894, 22.319], [3.925, 2.389, 15.258], [8.141, 4.145, 22.04], [1.184, 7.437, 18.082], [3.211, 5.895, 23.845], [5.394, 7.538, 19.713], [7.028, 9.397, 22.318], [1.644, 2.207, 20.085], [8.732, 2.397, 16.285], [7.389, 7.669, 15.317], [6.032, 7.0, 17.846], [4.358, 7.639, 23.409], [1.773, 5.889, 22.322], [8.462, 9.396, 23.846], [2.782, 6.194, 18.538], [0.4, 5.897, 23.793], [7.026, 2.396, 22.324], [3.648, 8.016, 19.001], [9.642, 2.449, 19.56], [6.437, 9.326, 20.164], [4.261, 5.78, 19.985], [4.479, 2.245, 19.62], [2.604, 8.084, 14.275], [7.128, 5.714, 15.764], [6.802, 5.858, 20.162], [8.462, 2.395, 23.853], [5.649, 5.894, 23.786], [0.402, 2.392, 23.796], [2.89, 4.141, 22.037], [6.957, 9.646, 16.025], [0.303, 3.737, 16.054], [9.796, 3.99, 9.928], [8.053, 6.129, 18.164], [7.244, 3.478, 14.596], [4.974, 4.048, 15.196], [4.067, 1.516, 13.532], [0.39, 0.379, 17.751], [0.371, 4.696, 13.6], [8.89, 9.929, 17.329], [2.562, 9.407, 17.324], [6.578, 7.098, 12.148], [3.532, 6.407, 16.683], [4.602, 6.226, 11.406], [4.321, 9.742, 15.5], [0.615, 7.069, 12.989], [2.222, 3.292, 14.618]]}, "structure_after_r2SCAN": {"cell_angstrom": [10.5, 10.5, 29.0], "elements": "Si Si O O O O O Si O O Si O O O Si O O O Si O O Si Si O O O O Si O O O O Si O Si O Si O Si O O O O O Si O Si Si Si O O Si Si O O O O O O Si O O O O O Si O Si Si O Si O O O O Hf O Hf Hf Hf O O O O O O Hf Hf Hf O O O Hf Hf Hf O O O O O Hf O O O O Hf Hf O O Hf O Hf O O O Hf Hf O O O Hf Hf O O Hf O Hf Hf O Hf O Hf O O O O O O O O O O O O O Sr Sr Y Sr O O O O Y Sr Sr O O O Sr O", "tags": "00011101010000001100100100011011000111101101111110000000010110110001011022212212211211211212211211212222111122221212121212111122212211111111222211111111111111111", "positions_angstrom": [[7.484, 8.54, 6.111], [7.099, 0.85, 6.1], [1.597, 6.34, 5.769], [5.638, 7.61, 14.207], [5.026, 3.636, 11.354], [10.123, 8.421, 10.721], [4.735, 9.194, 8.778], [4.385, 0.44, 12.222], [6.748, 2.186, 5.233], [8.536, 0.125, 11.308], [2.865, 2.581, 6.236], [6.34, 3.605, 7.344], [8.898, 7.745, 6.158], [1.711, 3.65, 5.799], [1.023, 4.974, 6.41], [5.766, 0.5, 6.999], [9.829, 9.5, 19.022], [7.435, 4.661, 12.178], [5.43, 6.338, 5.875], [4.28, 2.982, 5.596], [7.458, 2.51, 10.724], [6.027, 9.98, 8.25], [9.657, 0.68, 7.93], [1.394, 2.294, 12.405], [5.428, 6.012, 7.49], [2.886, 7.628, 7.726], [1.308, 4.886, 8.012], [3.936, 4.899, 11.102], [1.968, 8.39, 9.734], [9.919, 5.189, 6.219], [6.694, 0.267, 9.457], [7.834, 0.808, 18.152], [6.574, 5.019, 8.127], [10.076, 2.051, 8.724], [5.82, 3.424, 5.803], [1.714, 2.808, 9.971], [7.174, 0.906, 10.837], [2.65, 4.643, 12.076], [4.275, 8.565, 14.073], [6.456, 7.503, 5.445], [5.924, 1.537, 15.504], [0.58, 6.099, 10.557], [7.07, 8.876, 7.659], [3.262, 0.786, 11.045], [6.596, 3.889, 11.073], [6.732, 4.8, 9.7], [1.695, 3.781, 13.077], [5.807, 10.52, 16.046], [9.844, 10.015, 10.494], [3.097, 2.569, 7.836], [2.08, 8.963, 5.64], [1.762, 10.338, 6.47], [2.645, 7.499, 6.121], [8.332, 1.097, 7.12], [2.472, 10.2, 7.914], [7.482, 9.965, 5.299], [10.321, 6.966, 8.169], [4.475, 9.373, 12.615], [4.007, 6.961, 5.432], [0.56, 7.424, 9.676], [5.945, 0.771, 11.852], [2.395, 1.121, 5.715], [9.432, 9.955, 8.941], [3.467, 4.657, 9.534], [0.201, 0.15, 6.799], [9.241, 6.435, 7.048], [7.943, 5.784, 7.739], [1.798, 1.536, 11.03], [3.154, 8.936, 8.648], [0.654, 0.398, 10.849], [2.39, 3.737, 8.793], [5.884, 4.93, 5.147], [5.95, 4.217, 21.493], [5.952, 7.717, 21.486], [8.478, 0.723, 21.687], [0.536, 7.903, 19.406], [8.475, 7.722, 21.684], [4.694, 0.717, 23.07], [6.223, 0.748, 19.29], [9.943, 4.219, 23.082], [3.224, 7.714, 21.677], [1.809, 9.579, 19.826], [1.831, 5.999, 19.898], [0.703, 0.73, 21.489], [4.495, 4.338, 17.666], [8.643, 7.73, 13.446], [4.695, 4.215, 23.076], [8.454, 2.766, 17.954], [3.248, 2.807, 18.264], [5.984, 2.469, 23.45], [7.245, 2.612, 19.817], [0.699, 4.217, 21.499], [9.944, 7.72, 23.071], [5.521, 5.531, 16.243], [0.412, 4.481, 19.334], [3.544, 2.463, 23.505], [9.86, 6.23, 19.378], [9.748, 4.36, 17.582], [0.735, 9.472, 23.433], [5.284, 10.551, 17.604], [2.112, 9.468, 21.966], [0.702, 7.716, 21.488], [3.228, 0.72, 21.68], [3.545, 9.465, 23.491], [9.047, 7.969, 16.515], [0.543, 0.678, 19.372], [5.872, 4.273, 19.378], [7.025, 4.221, 17.63], [8.794, 5.975, 23.504], [9.947, 0.721, 23.074], [5.954, 0.727, 21.491], [2.108, 2.467, 21.979], [1.896, 4.322, 17.944], [5.983, 9.468, 23.438], [3.146, 1.877, 16.556], [7.36, 5.97, 21.975], [4.224, 2.543, 14.954], [8.475, 4.22, 21.696], [1.507, 7.524, 17.75], [3.545, 5.97, 23.502], [5.745, 7.593, 19.358], [7.362, 9.472, 21.974], [2.009, 2.263, 19.756], [8.993, 2.067, 16.149], [7.651, 7.777, 15.056], [6.372, 7.062, 17.485], [4.692, 7.714, 23.065], [2.107, 5.964, 21.978], [8.796, 9.47, 23.502], [3.106, 6.278, 18.193], [0.734, 5.972, 23.45], [7.36, 2.471, 21.981], [3.998, 8.082, 18.65], [9.978, 2.512, 19.307], [6.744, 9.377, 19.827], [4.584, 5.838, 19.639], [4.83, 2.357, 19.347], [2.765, 8.098, 14.165], [7.513, 5.809, 15.488], [7.148, 5.928, 19.797], [8.796, 2.47, 23.509], [5.983, 5.968, 23.442], [0.736, 2.467, 23.453], [3.224, 4.216, 21.693], [7.198, 9.738, 15.739], [0.747, 2.932, 16.057], [9.839, 3.964, 10.048], [8.418, 6.154, 17.726], [7.778, 3.611, 14.438], [5.384, 4.135, 14.805], [3.966, 1.379, 13.43], [0.726, 0.627, 17.38], [0.304, 4.497, 13.422], [9.17, 10.149, 16.929], [2.828, 9.47, 17.027], [6.692, 7.103, 11.936], [3.842, 6.484, 16.343], [4.64, 6.28, 11.3], [4.58, 9.713, 15.275], [0.7, 6.979, 12.978], [2.494, 3.513, 14.456]]}, "run_times": ["melt and quench of 2 cells with the learned potential PET-MAD, 64 runs (161 atoms): 2,506 to 7,075 s each on 4 vCPUs (AMD EPYC, Intel Xeon).", "r²SCAN relaxation, 128 runs (161 atoms): 135 to 1,122 s each on 16 vCPUs (AMD EPYC, Intel Xeon).", "HSE06 single point, 4 runs (161 atoms): 545 to 1,214 s each on 16 vCPUs (AMD EPYC, Intel Xeon)."]}